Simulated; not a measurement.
{"material": "amorphous Lu₀.₈Al₀.₂O₁.₅ on GaN", "family": "amorphous insulators on GaN and silicon carbide", "design": {"channel": "GaN", "host": "Lu", "guest": "Al", "share": 0.2, "nitrogen": 0}, "what": "one cell of amorphous Lu₀.₈Al₀.₂O₁.₅", "formula": "Al8Lu32O60", "method": "Quenched from the melt with the learned potential PET-MAD, which also gave the vibrations, and relaxed with its cell in r²SCAN (our DFT code). The gap with vibrations is from one snapshot, so its difference from the gap at rest is noisy. A gap is at Γ. It passes over one filled level for every 20 anions, and up to as many empty ones that are spread over fewer than ten atoms. The optical permittivity is from r²SCAN in VASP.", "check_against_measurements": {"summary": "Barriers for holes were compared with 18 photoemission values from three groups, mostly of simple oxides on GaN. A change of insulator within one group's values was 0.63 eV off, against 1.03 eV for predicting no change, but among the metal oxides alone it was hardly better than predicting no change. Barriers for electrons failed the same check (1.6 eV off, no better than no change), and oxynitrides, the interface's own dipole and the other properties are unchecked.", "properties": {"barrier for holes": {"bar": "missed, with an error in a change of 0.63 eV, where 0.5 was allowed and predicting no change gives 1.03", "least_change_taken_as_resolved": "0.65 eV"}}, "failed": {"barrier for electrons": "an error in a change of 1.63 eV, against a bar of 0.50 and 1.60 for predicting no change"}}, "known_limit": "Against 12 measured cases on GaN and SiC, ten of this method's conduction edges were within about 0.8 eV, as often high as low. MgO's was about 3 eV too low, and that of an oxide of Al and Ti 1.5 eV too high. So a change in the barrier for electrons between insulators was no better than predicting none.", "caveats": ["By our own rule, a cell is partly crystallised if its cations' strongest Bragg peak is over half a perfect crystal's. Glassy ones have 0.15 to 0.4 of it, and some lie between.", "The hybrid's gaps of these glasses can miss those of real films by about 2 eV either way. Silica's is 9.9 eV against a measured 8.9 (Afanas'ev and Stesmans, 2000), and MgO's barriers on GaN are 2.3 eV for holes and 0.1 for electrons, against a measured 1.2 and 2.8 (Supardan and colleagues, 2019)."], "quench_ps": 14.1, "partly_crystallised": false, "density_g_cm3": 8.206, "optical_permittivity_zz": 3.479, "gap_ev": {"r2scan": 3.828, "hse06": 4.969, "dielectric_dependent_pbe0": 6.054, "dielectric_dependent_pbe0_with_vibrations": 5.679}, "cations": {"Al": {"anions_around": 4.375, "median_bond_angstrom": 1.794}, "Lu": {"anions_around": 6.344, "median_bond_angstrom": 2.234}}, "largest_force_left_ev_angstrom": 0.022, "structure_from_learned_potential": {"lattice_angstrom": [[11.105, 0.0, 0.0], [0.0, 11.105, 0.0], [0.0, 0.0, 11.105]], "sites_fractional": [["O", 0.0787, 0.4125, 0.6611], ["Lu", 0.6049, 0.8577, 0.7493], ["Lu", 0.8529, 0.2595, 0.0958], ["O", 0.7999, 0.2169, 0.7068], ["Al", 0.3129, 0.1421, 0.4396], ["O", 0.6849, 0.3457, 0.1364], ["Lu", 0.4938, 0.5334, 0.6814], ["Al", 0.5208, 0.1619, 0.0682], ["O", 0.1708, 0.2913, 0.255], ["Lu", 0.2516, 0.4173, 0.5862], ["Lu", 0.9365, 0.3475, 0.7746], ["O", 0.9221, 0.1111, 0.5153], ["O", 0.5825, 0.9188, 0.3504], ["O", 0.9161, 0.6136, 0.4901], ["O", 0.9307, 0.5923, 0.8387], ["Lu", 0.356, 0.4249, 0.2171], ["O", 0.355, 0.4114, 0.7469], ["O", 0.4137, 0.2605, 0.1392], ["Lu", 0.7474, 0.0228, 0.2867], ["O", 0.2573, 0.9028, 0.142], ["O", 0.7071, 0.6614, 0.3788], ["Lu", 0.5699, 0.0181, 0.5205], ["O", 0.3304, 0.7385, 0.9813], ["O", 0.4195, 0.932, 0.778], ["O", 0.8611, 0.1775, 0.2653], ["O", 0.7227, 0.9618, 0.6286], ["O", 0.3472, 0.6006, 0.5613], ["O", 0.8456, 0.4442, 0.6246], ["O", 0.2041, 0.838, 0.522], ["Lu", 0.8958, 0.7421, 0.3326], ["Lu", 0.1338, 0.9881, 0.6324], ["Lu", 0.5066, 0.6597, 0.9714], ["O", 0.3749, 0.0472, 0.5512], ["O", 0.1328, 0.5096, 0.4573], ["O", 0.5051, 0.489, 0.316], ["O", 0.0179, 0.1757, 0.799], ["Lu", 0.3397, 0.7824, 0.6651], ["O", 0.9674, 0.3539, 0.4275], ["Lu", 0.7144, 0.8873, 0.0174], ["Lu", 0.2443, 0.1445, 0.1332], ["O", 0.8799, 0.0968, 0.0071], ["O", 0.8927, 0.5759, 0.2286], ["O", 0.4677, 0.6936, 0.7806], ["Lu", 0.8074, 0.2693, 0.5132], ["Al", 0.6558, 0.4095, 0.991], ["O", 0.8462, 0.9054, 0.4163], ["Lu", 0.6308, 0.2731, 0.7641], ["Lu", 0.2223, 0.6696, 0.4126], ["Al", 0.3943, 0.0717, 0.7075], ["O", 0.5067, 0.8308, 0.5715], ["Lu", 0.548, 0.3353, 0.4315], ["Lu", 0.201, 0.9284, 0.3319], ["O", 0.9598, 0.9208, 0.6753], ["Lu", 0.9935, 0.9553, 0.0779], ["O", 0.9, 0.8836, 0.9169], ["O", 0.2502, 0.1095, 0.756], ["Lu", 0.0547, 0.4484, 0.2702], ["Lu", 0.014, 0.769, 0.8293], ["O", 0.7245, 0.426, 0.415], ["O", 0.2153, 0.556, 0.2357], ["O", 0.0857, 0.047, 0.2283], ["O", 0.0919, 0.7683, 0.298], ["Lu", 0.9142, 0.572, 0.0372], ["Lu", 0.0284, 0.1769, 0.3598], ["O", 0.9824, 0.4024, 0.0886], ["O", 0.4136, 0.5018, 0.0509], ["Al", 0.8624, 0.9689, 0.5559], ["O", 0.8365, 0.8818, 0.1754], ["Lu", 0.2117, 0.7156, 0.1256], ["Al", 0.9923, 0.4765, 0.5376], ["Lu", 0.535, 0.7422, 0.4089], ["Al", 0.1531, 0.1589, 0.8735], ["Lu", 0.3805, 0.3624, 0.9287], ["Lu", 0.8533, 0.0494, 0.8164], ["O", 0.5816, 0.4765, 0.854], ["O", 0.3638, 0.7742, 0.3169], ["O", 0.5591, 0.7987, 0.0948], ["O", 0.6203, 0.0578, 0.1384], ["Lu", 0.2977, 0.9193, 0.9343], ["O", 0.6743, 0.9958, 0.8694], ["O", 0.5568, 0.2668, 0.9491], ["Lu", 0.7468, 0.5773, 0.7966], ["O", 0.6863, 0.7399, 0.8769], ["O", 0.1849, 0.8478, 0.7742], ["O", 0.6518, 0.1685, 0.43], ["O", 0.4071, 0.0523, 0.0322], ["Al", 0.7631, 0.5592, 0.5068], ["O", 0.7878, 0.3722, 0.9025], ["O", 0.1444, 0.0376, 0.9754], ["O", 0.5834, 0.3747, 0.609], ["O", 0.2221, 0.2656, 0.9655], ["Lu", 0.6949, 0.5161, 0.2422], ["O", 0.6697, 0.6185, 0.6245], ["O", 0.3524, 0.2944, 0.4613], ["Lu", 0.4567, 0.9282, 0.1926], ["O", 0.0503, 0.7243, 0.0226], ["O", 0.3465, 0.0691, 0.3024], ["O", 0.7073, 0.5594, 0.0418], ["O", 0.533, 0.1351, 0.6907], ["O", 0.165, 0.0892, 0.4654]]}, "structure_after_r2scan": {"lattice_angstrom": [[11.292, -0.112, 0.01], [-0.112, 10.861, 0.096], [0.01, 0.096, 11.18]], "sites_fractional": [["O", 0.0793, 0.4264, 0.6634], ["Lu", 0.5941, 0.8954, 0.7502], ["Lu", 0.8471, 0.2567, 0.0939], ["O", 0.809, 0.2153, 0.7059], ["Al", 0.3091, 0.1517, 0.4266], ["O", 0.6825, 0.3497, 0.1385], ["Lu", 0.4983, 0.5221, 0.6859], ["Al", 0.5177, 0.1634, 0.0731], ["O", 0.1705, 0.284, 0.2566], ["Lu", 0.2509, 0.4146, 0.5894], ["Lu", 0.9293, 0.3667, 0.7754], ["O", 0.9312, 0.1096, 0.5223], ["O", 0.5829, 0.91, 0.3476], ["O", 0.922, 0.6173, 0.4883], ["O", 0.9187, 0.5881, 0.838], ["Lu", 0.3636, 0.4241, 0.2306], ["O", 0.3539, 0.4043, 0.7494], ["O", 0.4125, 0.2608, 0.1424], ["Lu", 0.7469, 0.0164, 0.2871], ["O", 0.256, 0.9024, 0.1408], ["O", 0.7133, 0.6646, 0.3831], ["Lu", 0.5595, 0.0156, 0.5079], ["O", 0.3265, 0.738, 0.9789], ["O", 0.4023, 0.9331, 0.7757], ["O", 0.8586, 0.1757, 0.2667], ["O", 0.7162, 0.9608, 0.6137], ["O", 0.3518, 0.5938, 0.5603], ["O", 0.8516, 0.4403, 0.6122], ["O", 0.206, 0.8341, 0.5197], ["Lu", 0.9001, 0.7417, 0.3329], ["Lu", 0.1301, 0.9816, 0.6249], ["Lu", 0.4999, 0.6666, 0.9703], ["O", 0.3749, 0.0665, 0.543], ["O", 0.1363, 0.5043, 0.4538], ["O", 0.5114, 0.5009, 0.326], ["O", 0.0171, 0.1983, 0.8159], ["Lu", 0.3378, 0.7731, 0.6694], ["O", 0.9699, 0.3513, 0.4237], ["Lu", 0.7152, 0.907, 0.0168], ["Lu", 0.2432, 0.1418, 0.131], ["O", 0.879, 0.0857, 0.0166], ["O", 0.892, 0.5734, 0.2286], ["O", 0.4646, 0.6873, 0.7793], ["Lu", 0.8111, 0.265, 0.5137], ["Al", 0.6579, 0.4096, 0.9901], ["O", 0.8568, 0.9091, 0.415], ["Lu", 0.6403, 0.235, 0.7769], ["Lu", 0.2286, 0.6664, 0.4115], ["Al", 0.3843, 0.0755, 0.6988], ["O", 0.4983, 0.8313, 0.5725], ["Lu", 0.5534, 0.3359, 0.4422], ["Lu", 0.2007, 0.9272, 0.33], ["O", 0.9558, 0.9182, 0.6784], ["Lu", 0.9948, 0.9425, 0.0799], ["O", 0.895, 0.8783, 0.9155], ["O", 0.2409, 0.1155, 0.7449], ["Lu", 0.059, 0.4438, 0.268], ["Lu", 0.01, 0.7678, 0.8263], ["O", 0.7252, 0.426, 0.4169], ["O", 0.2206, 0.5509, 0.2356], ["O", 0.0832, 0.0404, 0.2251], ["O", 0.0955, 0.7615, 0.2953], ["Lu", 0.9147, 0.5719, 0.04], ["Lu", 0.0248, 0.1691, 0.357], ["O", 0.9814, 0.3992, 0.0893], ["O", 0.4177, 0.5066, 0.0609], ["Al", 0.86, 0.9669, 0.5576], ["O", 0.8331, 0.8755, 0.1748], ["Lu", 0.2108, 0.7113, 0.1238], ["Al", 0.9963, 0.4765, 0.5326], ["Lu", 0.5351, 0.7277, 0.4167], ["Al", 0.1548, 0.166, 0.8705], ["Lu", 0.3859, 0.368, 0.935], ["Lu", 0.8732, 0.0584, 0.8223], ["O", 0.5801, 0.4863, 0.8637], ["O", 0.3693, 0.7695, 0.3153], ["O", 0.5611, 0.8049, 0.0895], ["O", 0.6211, 0.0602, 0.1376], ["Lu", 0.291, 0.9211, 0.9336], ["O", 0.6855, 0.0336, 0.8646], ["O", 0.5534, 0.2677, 0.9519], ["Lu", 0.7329, 0.6055, 0.8096], ["O", 0.6712, 0.7696, 0.8739], ["O", 0.179, 0.8432, 0.7699], ["O", 0.6527, 0.1682, 0.4271], ["O", 0.4079, 0.0507, 0.0311], ["Al", 0.77, 0.558, 0.5108], ["O", 0.7828, 0.3531, 0.9098], ["O", 0.1392, 0.0359, 0.9686], ["O", 0.584, 0.354, 0.623], ["O", 0.231, 0.2636, 0.966], ["Lu", 0.6976, 0.5194, 0.2441], ["O", 0.6722, 0.6101, 0.626], ["O", 0.3527, 0.3076, 0.4458], ["Lu", 0.4563, 0.9204, 0.1935], ["O", 0.0513, 0.727, 0.0205], ["O", 0.3466, 0.0679, 0.2987], ["O", 0.7193, 0.5645, 0.0316], ["O", 0.5346, 0.1047, 0.6928], ["O", 0.1665, 0.0879, 0.459]]}, "run_times": ["r²SCAN and HSE06 on the channel's crystal in our DFT code (4 atoms): 11 s on 16 vCPUs (Intel Xeon).", "melt, quench and vibrations of the glass with PET-MAD, 6 runs (100 atoms): 1,781 to 4,640 s each on 4 vCPUs (AMD EPYC).", "r²SCAN relaxation of the glass in our DFT code, 6 runs (100 atoms): 194 to 373 s each on 16 vCPUs (Intel Xeon).", "levels of the glass in our DFT code, once with HSE06 and twice with dielectric-dependent PBE0, 6 runs (100 atoms): 398 to 687 s each on 16 vCPUs (AMD EPYC, Intel Xeon).", "melt and quench of the insulator on the channel with PET-MAD, 10 runs (287 atoms): 598 to 5,746 s each on 16 vCPUs (AMD EPYC, Intel Xeon).", "r²SCAN relaxation of the stack in our DFT code, 10 runs (377 atoms): 467 to 1,659 s each on 16 vCPUs (AMD EPYC, Intel Xeon)."]}